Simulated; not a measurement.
{"formula": "C8H16Mn3N6O16", "space_group": "P-1", "property": "relaxed structure and formation energy", "method": {"name": "r²SCAN+U+rVV10 (U = 1.7 eV on Mn)", "program": "dft", "known_error": "On molecular and organic crystals with hydrogen in our tests, none with a Hubbard U, it put 14 formation energies 0.1 eV per atom below their measured enthalpies, and made volumes 5% too small, on average. Its competing phases and elements may have used any of our builds. Put on one zero, their energies agreed within 0.13 meV per atom in nine of ten, but about one magnetic run in fifty ended in another state."}, "notes": ["The hull is built from a list of measured and predicted phases of these elements, in the same method. Most of those were relaxed by a learned potential and then loosely by DFT, which in a few left the potential's cell as it was.", "The energies of the metals with a U, and of O₂, F₂ and Cl₂, each have a shift that is fitted to measured formation enthalpies.", "The formation energy leaves out zero-point energy, which matters with so much hydrogen.", "An organic compound can lie far above the hull and still keep, since its bonds change only over high barriers.", "The groups are judged by their atoms' distances, and leave out bonds to metals.", "A label such as Mn1 counts that element's sites, in the structure's order.", "Our list of phases has no other structure of this formula, so none was compared.", "In our tests on oxides of divalent Mn or Ni, the gap in r²SCAN with a U was mostly too narrow, by up to 1.8 eV.", "r²SCAN+U+rVV10 can choose the wrong magnetic order, or give one to a crystal that really has none."], "caution": "Some of these results are doubtful; see the notes after them.", "structure": {"cell": {"a": 7.115, "b": 7.213, "c": 9.628, "alpha": 80.69, "beta": 88.3, "gamma": 76.74}, "sites": [["Mn", "1a", 0, 0, 0], ["Mn", "2i", 0.2793, 0.64, 0.4083], ["C", "2i", 0.3151, 0.481, 0.7331], ["C", "2i", 0.3644, 0.9017, 0.8253], ["C", "2i", 0.4192, 0.8053, 0.9713], ["C", "2i", 0.4483, 0.3571, 0.8439], ["O", "2i", 0.0275, 0.2639, 0.5932], ["O", "2i", 0.0475, 0.2717, 0.0315], ["O", "2i", 0.1507, 0.5673, 0.7626], ["O", "2i", 0.1957, 0.0068, 0.8103], ["O", "2i", 0.2076, 0.3805, 0.3476], ["O", "2i", 0.3209, 0.9065, 0.4656], ["O", "2i", 0.3878, 0.4887, 0.6099], ["O", "2i", 0.4835, 0.8734, 0.727], ["N", "2i", 0.2882, 0.8323, 0.0735], ["N", "2i", 0.3724, 0.7281, 0.1916], ["N", "2i", 0.4129, 0.3129, 0.9813], ["H", "2i", 0.0339, 0.6496, 0.9062], ["H", "2i", 0.0978, 0.1581, 0.6636], ["H", "2i", 0.1065, 0.2709, 0.5087], ["H", "2i", 0.0808, 0.4058, 0.3014], ["H", "2i", 0.176, 0.3027, 0.0247], ["H", "2i", 0.3034, 0.2962, 0.2963], ["H", "2i", 0.3737, 0.8983, 0.56], ["H", "2i", 0.3986, 0.9716, 0.3979]], "relaxed_in": "r²SCAN+U+rVV10 (U = 1.7 eV on Mn)", "before_relaxation": {"source": "a measured one from the Crystallography Open Database", "space_group": "P-1", "cell": {"a": 7.342, "b": 7.439, "c": 9.627, "alpha": 81.12, "beta": 87.71, "gamma": 73.86}, "sites": [["Mn", "1a", 0, 0, 0], ["Mn", "2i", 0.2872, 0.6378, 0.4088], ["C", "2i", 0.3126, 0.4716, 0.7336], ["C", "2i", 0.3619, 0.9018, 0.8262], ["C", "2i", 0.4153, 0.8033, 0.972], ["C", "2i", 0.45, 0.3544, 0.8445], ["O", "2i", 0.0114, 0.2366, 0.5864], ["O", "2i", 0.0659, 0.2417, 0.0575], ["O", "2i", 0.1452, 0.5368, 0.7617], ["O", "2i", 0.1915, 0.0038, 0.8123], ["O", "2i", 0.212, 0.3894, 0.3531], ["O", "2i", 0.3351, 0.894, 0.4613], ["O", "2i", 0.3878, 0.4934, 0.6123], ["O", "2i", 0.4808, 0.8797, 0.7295], ["N", "2i", 0.2817, 0.8175, 0.0705], ["N", "2i", 0.3701, 0.7154, 0.1901], ["N", "2i", 0.4124, 0.3037, 0.9803], ["H", "2i", 0.0068, 0.6714, 0.9022], ["H", "2i", 0.0777, 0.1618, 0.653], ["H", "2i", 0.0837, 0.2702, 0.5226], ["H", "2i", 0.1126, 0.4269, 0.3024], ["H", "2i", 0.1669, 0.2733, 0.0342], ["H", "2i", 0.2937, 0.3092, 0.3125], ["H", "2i", 0.3718, 0.8956, 0.5436], ["H", "2i", 0.4004, 0.9482, 0.4032]]}}, "values": {"formation_energy_eV_per_atom": -0.97, "energy_above_hull_meV_per_atom": 115, "band_gap_eV": 2.49, "gap_is_direct": false, "least_direct_gap_eV": 2.58, "density_g_per_cm3": 2.16, "volume_Å3_per_atom": 9.69, "magnetic_order": "ferrimagnetic", "kind_of_order_is_decided_in_this_method": false, "net_moment_μB_per_formula_unit": 5.0, "covalent_groups_of_non_metals_per_formula_unit": {"C4N3O4": 2, "H2O": 8}, "dimensions_of_bonding": 1, "is_polar": false, "nearest_neighbours_Å": {"O–H": 0.97, "C–O": 1.24, "N–N": 1.33, "C–N": 1.34, "Mn–O": 2.13}, "neighbours": {"Mn1": "4 O (2 at 2.13 and 2 at 2.26 Å) and 2 N at 2.20 Å [MnO₄N₂ octahedron, angles 73 to 107°]", "Mn2": "5 O at 2.13 to 2.35 Å and 1 N at 2.21 Å [MnO₅N octahedron, uneven bonds, angles 71 to 112°]", "C1 and C2": "2 O at 1.24 to 1.28 Å (125° apart) and 1 C at 1.48 Å", "C3 and C4": "2 N at 1.34 Å (113° apart) and 1 C at 1.48 Å", "O1, O2, O5 and O6": "2 H at 0.97 to 0.99 Å (108 to 109° apart) and 1 Mn at 2.13 to 2.22 Å", "O3 and O8": "1 C at 1.24 to 1.26 Å", "O4": "1 C at 1.26 Å and 1 Mn at 2.26 Å (C–O–Mn 117°)", "O7": "1 C at 1.28 Å and 2 Mn at 2.14 and 2.35 Å", "N1 and N2": "1 N at 1.33 Å, 1 C at 1.34 Å (N–N–C 106°) and 1 Mn at 2.20 to 2.21 Å", "N3": "2 C at 1.34 Å (102° apart)", "H1, H2 and H4": "1 O at 0.98 Å, facing 1 O at 1.70 to 1.73 Å (O–H···O 164 to 173°)", "H3, H6, H7 and H8": "1 O at 0.97 to 0.98 Å, facing 1 O at 1.75 to 1.83 Å (O–H···O 157 to 176°)", "H5": "1 O at 0.99 Å, facing 1 N at 1.74 Å (O–H···N 164°)"}, "shortest_distances_of_other_pairs_Å": {"Mn–Mn": 3.65}, "lowest_mixture_of_other_formulas": [{"formula": "NH4CH2O2N", "space_group": "Ibam", "share_of_atoms": 0.449, "formation_energy_eV_per_atom": -0.74, "structure_is_from": "the Materials Project"}, {"formula": "MnCO3", "space_group": "R-3c", "share_of_atoms": 0.306, "formation_energy_eV_per_atom": -1.842, "structure_is_from": "the Materials Project"}, {"formula": "C3H3O3N3", "space_group": "C2/c", "share_of_atoms": 0.122, "formation_energy_eV_per_atom": -0.724, "structure_is_from": "the Materials Project"}, {"formula": "NH4HCO3", "space_group": "Pccn", "share_of_atoms": 0.102, "formation_energy_eV_per_atom": -0.981, "structure_is_from": "the Materials Project"}, {"formula": "C", "share_of_atoms": 0.02}], "energy_above_that_mixture_meV_per_atom": 115}, "measured": ["Measured at 298 K: a = 7.342 Å, b = 7.439 Å, c = 9.627 Å, α = 81.12°, β = 87.71° and γ = 73.86° (Ma et al., Dalton transactions, 2010; COD 7025450). The relaxed volume is 4.9% smaller. In the measured cell, the relaxed fractional coordinates put the farthest atom 0.32 Å from its measured place."], "notes_on_the_results": {"notes": ["DFT reaches this structure both by itself and after a learned potential has taken the relaxation's first steps. No distortion of lower symmetry was looked for, except any that an order of spins or orbitals brings, so the crystal may be unstable against one.", "Through its 4 O and 2 N, Mn1 shares no corner. Through its 5 O and 1 N, Mn2 shares an edge with 1 Mn. That count leaves out C.", "The strongest bonds, judged by their lengths, form chains, and the shortest contact between those is O–H at 1.71 Å. Between atoms other than H it is O–O at 2.66 Å.", "The formation energy is relative to Mn's fitted energy, graphite, O₂'s fitted energy, N₂ molecules and H₂ molecules.", "The magnetic order is undecided, since the lowest states are too close to rank with confidence.", "The gap depends on the order: in r²SCAN+U+rVV10 and on the same k-points, another state, with opposed spins and no net moment, has a gap that is 0.09 eV wider.", "Occupations of the d shells' natural orbitals, out of 1 for each spin, with U = 1.7 eV on Mn: Mn1, majority 1.00 × 2, 0.99 × 3 and minority 0.10, 0.08, 0.02, 0.01 × 2; Mn2, majority 1.00 × 2, 0.99 × 3 and minority 0.09, 0.08, 0.02 × 2, 0.01.", "The band gap is indirect, from the zone-boundary point k = (0, 0.5, 0) to the zone-boundary point k = (0.5, 0, −0.5). Both edges of the gap belong to the majority spin. The least direct gap within one spin lies at a point near k = (0.14, 0.53, 0.3). Here k is in the reciprocal axes of the conventional cell."]}, "run_times": {"relaxation_and_ground_state": ["The learned potential PET-OMat, first guess at the structure, which DFT may not use (49 atoms): 21 s on 4 vCPUs (AMD EPYC).", "r²SCAN+U+rVV10 single point, 25 runs (spin-polarised): from 12 s (49 atoms, 24 k-points, light settings) to 23 s (98 atoms, 12 k-points, light settings) on 16 vCPUs (AMD EPYC), summing to 7.1 min.", "r²SCAN+U+rVV10 relaxation, 7 runs (spin-polarised): from 19 s (49 atoms, 24 k-points, 2 steps) to 2.3 min (98 atoms, 45 k-points, 5 steps) on 16 vCPUs (AMD EPYC), summing to 7.6 min.", "r²SCAN+U+rVV10 single point with band energies, 3 runs (49 atoms, 90 k-points, spin-polarised): from 71 s (bands at 15 k-points) to 2.5 min (bands at 93 k-points) on 16 vCPUs (AMD EPYC), summing to 5.4 min.", "Together these used 5.4 vCPU-hours."]}}